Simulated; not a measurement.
{"formula": "Sr2Sc2O5", "space_group": "C2/m", "property": "refractive index and optical absorption", "method": {"name": "r²SCAN by independent particles, moved to HSE06's gap, without excitons, local fields, phonons or spin–orbit coupling", "program": "dft", "known_error": "In our tests on 54 crystals with direct gaps over 1.2 eV, it missed the refractive index measured below the gap by 3% on average, while Abbe numbers were about a quarter too high, and absorption near the edge was often only half the measured."}, "notes": ["The remaining notes are on the crystal's structure and ground state.", "The gap in r²SCAN is typically 20 to 30% too narrow, by our tests."], "structure": {"cell": {"a": 11.486, "b": 4.15, "c": 6.101, "beta": 114.1}, "sites": [["Sr", "4i", 0.3861, 0, 0.6888], ["Sc", "4i", 0.1429, 0, 0.8654], ["O", "2a", 0, 0, 0], ["O", "4i", 0.1483, 0, 0.5502], ["O", "4i", 0.3387, 0, 0.0712]], "relaxed_in": "r²SCAN", "starting_structure": "a calculated one from the Alexandria database"}, "values": {"refractive_index_at_long_wavelengths": 1.9, "electronic_permittivity": 3.59, "refractive_index_at_589_nm": 1.93, "refractive_index_at_589_nm_by_polarisation": {"along b": 1.91, "at 55° from a": 1.91, "at 31° from c": 1.98}, "birefringence_at_long_wavelengths": 0.067, "birefringence_at_589_nm": 0.073, "abbe_number": 36, "onset_of_direct_absorption_at_1_per_μm_eV": 5.36, "onset_above_band_gap_eV": 0.1, "onset_of_direct_absorption_at_10_per_μm_eV": 5.71, "direct_absorption_at_589_nm_per_μm": 0, "efficiency_of_an_ideal_solar_cell_0.5_μm_thick_by_direct_absorption_percent": 0.0}, "ground_state": {"method": "r²SCAN", "program": "dft", "energy_above_hull_meV_per_atom": 92, "magnetic_order": "none"}, "notes_on_the_results": {"notes": ["Every transition is moved up by 0.90 eV, which makes the least direct gap 5.29 eV, as in HSE06. The band gap in HSE06 is 5.26 eV, and without phonons nothing is absorbed between the two.", "The transition across r²SCAN's least direct gap, at Γ, is allowed: its Kane energy 2|p|²/m is 1.16 eV, as a mean over polarisations.", "Some polarisation reaches 1 per μm at 5.31 eV, and at 5.48 eV all of them do, a spread of 0.17 eV. The first polarisation lies at 43° from a and the last along b, 90° apart.", "Up to 12 eV, the mean ε₂, smoothed, has a peak of 5.7 at 7.8 eV.", "The onsets share the error of HSE06's gap. In our tests on crystals other than halides to which it gave 4 to 6 eV, HSE06 missed 14 measured band gaps by 0.4 eV on average, nearly always too narrow, and 28 edges of absorption by as much, either way."]}, "run_times": {"this_property": ["HSE06 single point with band energies (9 atoms, 45 k-points, bands at 6 k-points): 12 s on 16 vCPUs (AMD EPYC).", "r²SCAN single point with independent-particle optics, 2 runs (9 atoms, 135 k-points): 12 s (1 k-point for the optics, 37 empty bands) and 3.8 min (49 empty bands) on 4 vCPUs (AMD EPYC).", "Together these used 19 vCPU-minutes."]}}